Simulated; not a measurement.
{"formula": "PrV2O6(IO3)", "space_group": "Pbcm", "property": "effective masses", "method": {"name": "r²SCAN without spin–orbit coupling or phonons, as the bare bands' conductivity masses, averaged over each edge's carriers at 300 K", "program": "Our DFT code and BoltzTraP2 26.3.1"}, "notes": ["A carrier's mass is the harmonic mean over directions.", "The distance to the next band is the least at one k-point, among the states within 0.1 eV of the edge.", "Real 4f levels, which are left out, can lie within the gap, and then take the place of a band edge.", "Values are capped at 50 mₑ. A heavier mass is only rough, and the interpolation's noise can make it far too light.", "Coordinates of k are in the reciprocal axes of the conventional cell.", "The remaining notes are on the crystal's structure and ground state.", "Pr is calculated as trivalent, with its 4f electrons held in the core, so their moment and levels are left out. Its PAW file is pslibrary's, regenerated with an added f projector that was set by agreement with VASP.", "Pr's filled 4f level can really lie above the anions' bands, and narrow the gap greatly.", "The gap in r²SCAN is usually too narrow, unless a real 4f level lies inside it.", "The ground state's values with spin–orbit coupling are our DFT code's without it, plus the changes that VASP finds in r²SCAN, since our DFT code can't add it with our PAW files that hold 4f electrons in the core."], "caution": "Some of these results are doubtful; see the notes after them.", "values": {"electron_mass_mₑ": 5.1, "electron_masses_by_direction_mₑ": {"along c": 1.8, "along a": 50, "along b": "over 50"}, "electron_density_of_states_mass_mₑ": 13, "effective_density_of_conduction_states_at_300_K_per_cm3": 1.1e+21, "conduction_bottom_at": "near k = (0, 0, 0.42)", "distance_to_the_next_conduction_band_eV": 0.0, "hole_mass_mₑ": 5.4, "hole_masses_by_direction_mₑ": {"along b": 2.7, "along a": 10, "along c": 12}, "hole_density_of_states_mass_mₑ": 5.6, "effective_density_of_valence_states_at_300_K_per_cm3": 3.3e+20, "valence_top_at": "Γ", "distance_to_the_next_valence_band_eV": 0.0}, "structure": {"cell": {"a": 7.063, "b": 14.537, "c": 7.247}, "sites": [["Pr", "4d", 0.149, 0.0481, 0.25], ["V", "4c", 0.4667, 0.25, 0], ["V", "4d", 0.181, 0.7716, 0.25], ["I", "4d", 0.2969, 0.4438, 0.25], ["O", "4c", 0.7402, 0.25, 0], ["O", "4d", 0.0114, 0.695, 0.25], ["O", "4d", 0.0843, 0.8746, 0.25], ["O", "4d", 0.4668, 0.7782, 0.25], ["O", "4d", 0.4763, 0.9982, 0.25], ["O", "8e", 0.1746, 0.51, 0.0712], ["O", "8e", 0.3337, 0.1587, 0.0435]], "relaxed_in": "r²SCAN", "starting_structure": "a measured one from the Crystallography Open Database"}, "ground_state": {"method": "r²SCAN", "program": "our DFT code", "energy_above_hull_meV_per_atom": 0, "magnetic_order_without_4f_moments": "none"}, "notes_on_the_results": {"notes": ["Electrons, whose edge lies at a point near k = (0, 0, 0.42): 1.80 mₑ along c, 49.7 along a and 82 along b, with a harmonic mean of 5.10. Their density-of-states mass, with all bands and valleys, is 12.6 mₑ. At the edge's own wavevector, the next band lies 0.02 eV higher. Among the states within 0.1 eV of the edge, that vertical distance falls to zero.", "The interpolation failed our checks on a uniform k-mesh of 64 points, so these masses are from one of 196, with any finer points near the band edges."], "on_the_method": {"known_error": "We have no test on bands as narrow as its electrons' and holes', whose masses depend strongly on the functional, and whose real carriers often hop as small polarons."}}, "run_times": {"this_property": ["Our DFT code, r²SCAN single point with band energies, 16 runs (52 atoms, 18 k-points): from 11 s (bands at 1 k-point) to 4.0 min (bands at 320 k-points) on 16 vCPUs, summing to 29 min.", "BoltzTraP2, band interpolation and Boltzmann transport (52 atoms, 18 bands, 604 irreducible k-points): 11 s on 4 vCPUs (AMD EPYC).", "BoltzTraP2, band interpolation and Boltzmann transport (52 atoms, 18 bands, 1,742 irreducible k-points): 44 s on 32 vCPUs (Intel Xeon).", "Together these used 8.2 vCPU-hours."]}}